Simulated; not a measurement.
{"formula": "Pd5InSe", "space_group": "P4/mmm", "property": "electric field gradients and quadrupole couplings", "method": {"name": "r²SCAN", "program": "dft", "known_error": "In our tests on 74 crystals, 83 quadrupole couplings of various elements lay typically 10% from the measured ones, and within 25% four times in five, though small ones can be far off."}, "notes": ["The gradients are for atoms at rest. Vzz is the tensor's principal value of largest size. A coupling is the size of eQVzz/h, for the isotope's tabulated quadrupole moment Q (Stone, IAEA, INDC(NDS)-0833, 2021). A site's number counts its element's sites in the structure's order.", "Spin–orbit coupling is left out, which can move the gradients at and beside In. In our tests it moved some heavy elements' by next to nothing, and Bi's in Bi₂Se₃ by over half."], "caution": "Some of these results are doubtful; see the notes after them.", "values": {"sites": {"Pd1": {"Vzz_1e21_V_per_m2": null}, "Pd2": {"Vzz_1e21_V_per_m2": null}, "In": {"Vzz_1e21_V_per_m2": -1.32, "asymmetry": 0.0, "Vzz_axis": "along c", "isotope": "115In", "quadrupole_coupling_size_MHz": 24.7, "highest_NQR_line_MHz": 4.11}, "Se": {"Vzz_1e21_V_per_m2": 3.52, "asymmetry": 0.0}}}, "structure": {"cell": {"a": 4.048, "c": 7.065}, "sites": [["Pd", "1a", 0, 0, 0], ["Pd", "4i", 0, 0.5, 0.2788], ["In", "1c", 0.5, 0.5, 0], ["Se", "1b", 0, 0, 0.5]], "relaxed_in": "r²SCAN", "starting_structure": "a calculated one from the Materials Project"}, "ground_state": {"method": "r²SCAN", "program": "dft", "energy_above_hull_meV_per_atom": 1, "magnetic_order": "none"}, "notes_on_the_results": {"notes": ["In 10²¹ V/m², Vzz comes out as −1.73 (asymmetry 0.00) at Pd1 and +2.27 (asymmetry 0.00) at Pd2. That isn't given as a value, since it's what is left of large parts that cancel, on which our codes have disagreed.", "By Löwdin's projections, In's p orbital along the axis of Vzz holds 0.72 electrons, and the two across it 0.67 each on average. These counts move charge from anions to cations, so they compare only between sites with like neighbours, and to about 0.03 electron. So small an imbalance says little about the gradient.", "At Se, a coarser mesh of k-points may change the gradient by up to a quarter, or by 0.04 × 10²¹ V/m² where it is small."]}, "run_times": {"this_property": ["r²SCAN single point with electric field gradients (7 atoms, 3,136 k-points): 7 s on 16 vCPUs (AMD EPYC).", "r²SCAN single point with electric field gradients (7 atoms, 1,536 k-points): 28 s on 4 vCPUs (AMD EPYC).", "r²SCAN single point (7 atoms, 720 k-points): 26 s on 4 vCPUs (Intel Xeon).", "Together these used 5.5 vCPU-minutes."]}}